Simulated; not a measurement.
{"formula": "Ca2P2O7·2H2O", "space_group": "P-1", "property": "spin–orbit splittings at the band edges", "method": {"name": "r²SCAN with spin–orbit coupling", "program": "dft", "known_error": "In our tests on 11 semiconductors with no atom heavier than tellurium, r²SCAN's split-off energies were typically 5% under the measured ones (in Carrier and Wei, arXiv:cond-mat/0403409), while its gaps are usually too narrow, and its spin splittings have had only one test against measurement (Sakano et al., arXiv:1205.3005)."}, "notes": ["The bands, and so the gap, were made self-consistent with spin–orbit coupling, with no atom moved.", "The crystal has an inversion, which with time reversal keeps every level twofold, so no band's spins are split.", "Coordinates of k are in the reciprocal axes of the conventional cell.", "The remaining notes are on the crystal's structure and ground state.", "The gap in r²SCAN is typically 20 to 30% too narrow, by our tests."], "values": {"r²SCAN_gap_without_the_coupling_eV": 5.88, "r²SCAN_gap_with_the_coupling_eV": 5.88, "valence_top_at": "near k = (−0.08, 0.33, 0.42)", "conduction_bottom_at": "Γ", "valence_spin_splitting_meV": 0, "valence_spin_splitting_coefficient_α_eV_Å": 0, "conduction_spin_splitting_meV": 0, "conduction_spin_splitting_coefficient_α_eV_Å": 0}, "structure": {"cell": {"a": 6.679, "b": 7.322, "c": 8.213, "alpha": 85.09, "beta": 77.26, "gamma": 72.56}, "sites": [["Ca", "2i", 0.1905, 0.2523, 0.0057], ["Ca", "2i", 0.2384, 0.6404, 0.2565], ["H", "2i", 0.1646, 0.2729, 0.5224], ["H", "2i", 0.1919, 0.0893, 0.6356], ["H", "2i", 0.1735, 0.0533, 0.3544], ["H", "2i", 0.3995, 0.9863, 0.2432], ["P", "2i", 0.2406, 0.5078, 0.6864], ["P", "2i", 0.3334, 0.7879, 0.8534], ["O", "2i", 0.0222, 0.5118, 0.7992], ["O", "2i", 0.101, 0.1673, 0.5615], ["O", "2i", 0.1588, 0.7605, -0.0008], ["O", "2i", 0.2483, 0.9996, 0.2444], ["O", "2i", 0.248, 0.4783, 0.5061], ["O", "2i", 0.2762, 0.7165, 0.6919], ["O", "2i", 0.3221, 0.9975, 0.8152], ["O", "2i", 0.4108, 0.3627, 0.7637], ["O", "2i", 0.4427, 0.3306, 0.1296]], "relaxed_in": "r²SCAN", "starting_structure": "a measured one from the Crystallography Open Database"}, "ground_state": {"method": "r²SCAN", "program": "dft", "energy_above_hull_meV_per_atom": 6, "magnetic_order": "none"}, "notes_on_the_results": {"notes": ["Without the coupling, neither edge is a threefold level that lies clear of the other bands, so no split-off energy is given."]}, "run_times": {"this_property": ["r²SCAN+SOC single point with band energies (34 atoms, 32 k-points, with a search for the band edges over many further k-points): 33 s on 16 vCPUs (AMD EPYC)."]}}